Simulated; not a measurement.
{"formula": "CrH2C4PO4", "space_group": "Cmce", "property": "Bader charges", "method": {"name": "r²SCAN+rVV10, with Bader's analysis of the density", "program": "our DFT code", "known_error": "In our tests on over 100 crystals, our DFT code's and VASP's mean charges of an element differed by 0.01 e in the median, and by about 0.3 e at most, in perchlorates, where our DFT code's match a calculation with all the electrons."}, "notes": ["A Bader charge is not an oxidation state: in a salt it's usually smaller, and in an alloy it also counts how the atoms share the space.", "Our own script averages the atoms' charges, and gives any maximum of the density on a bond between two like atoms of a non-metal or metalloid to those atoms.", "The remaining notes are on the crystal's structure and ground state.", "In a crystal of molecules, the gap in r²SCAN+rVV10 was typically 35 to 45% narrower than by G₀W₀ in our tests."], "structure": {"cell": {"a": 12.115, "b": 11.292, "c": 9.523}, "sites": [["Cr", "8d", 0.1208, 0, 0], ["H", "8f", 0, 0.1713, 0.2271], ["H", "8f", 0, 0.2567, 0.0239], ["C", "16g", 0.1222, 0.0734, 0.8232], ["C", "16g", 0.2323, 0.1, 0.0628], ["P", "8f", 0, 0.1427, 0.0832], ["O", "16g", 0.1267, 0.1162, 0.7139], ["O", "16g", 0.1967, 0.1585, 0.3972]], "relaxed_in": "r²SCAN+rVV10", "starting_structure": "a measured one from the Crystallography Open Database"}, "values": {"mean_charges_e": {"Cr": 1.13, "H": -0.5, "C": 0.93, "P": 0.94, "O": -1.2}, "mean_basin_volumes_Å3": {"Cr": 8.2, "H": 10.1, "C": 9.5, "P": 14.9, "O": 18.6}}, "ground_state": {"method": "r²SCAN+rVV10", "program": "our DFT code", "energy_above_hull_meV_per_atom": 687, "magnetic_order": "none"}, "notes_on_the_results": {"notes": ["The basins leave out 4% of the cell, where the density is under 0.001 electrons per bohr³.", "The remaining notes are on the crystal's structure and ground state.", "Its volume ends 6% smaller than in the measured structure from which it began. The calculation leaves out thermal and zero-point expansion."]}, "run_times": {"this_property": ["Our DFT code, r²SCAN+rVV10 single point with Bader charges (48 atoms, 60 k-points): 50 s on 16 vCPUs (Intel Xeon)."]}}